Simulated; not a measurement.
{"formula": "K2As3", "space_group": "Fmmm", "property": "band gap under pressure", "method": {"name": "r²SCAN+rVV10, from cells of slightly less and more volume with the shape and atoms relaxed, at 0 K", "program": "dft", "known_error": "In our tests of r²SCAN on nine mostly stiff crystals without moments, the gap's dE/d ln V was on average 1.0 eV from the measured one and its dE/dP 7 meV per GPa, though a soft crystal's error per GPa can be many times that."}, "caution": "Some of these results are doubtful; see the notes after them.", "values": {"gap_slope_with_pressure_meV_per_GPa": 19.7, "gap_slope_with_log_volume_eV": -0.34, "least_direct_gap_slope_with_log_volume_eV": null, "hydrostatic_bulk_modulus_GPa": 17.1}, "structure": {"cell": {"a": 8.597, "b": 9.781, "c": 14.655}, "sites": [["K", "8f", 0.25, 0.25, 0.25], ["K", "8h", 0, 0.2457, 0], ["As", "8i", 0, 0, 0.3366], ["As", "16n", 0.2411, 0, 0.4185]], "relaxed_in": "r²SCAN+rVV10", "starting_structure": "a calculated one, made by putting other elements into a structure from the Materials Project or the Crystallography Open Database and relaxing it with the learned potential PET-OMat"}, "ground_state": {"method": "r²SCAN+rVV10", "program": "dft", "energy_above_hull_meV_per_atom": 0, "band_gap_eV": 0.6, "magnetic_order": "none"}, "notes_on_the_results": {"notes": ["With 2% less and more volume (steps of 0.02 in ln V), and the shape and atoms relaxed, the pressure changes by +0.36 and −0.33 GPa, which is a bulk modulus of 17.1 GPa. Each 1% of volume changes a by 0.50%, b by 0.11% and c by 0.38%.", "The r²SCAN+rVV10 gap changes by +6 meV when squeezed and by −7 meV when stretched, so dE/d ln V is −0.34 eV and dE/dP is 19.7 meV per GPa.", "The least direct gap changes by −16 meV when squeezed and by −12 meV when stretched. Those make no single slope. The squeezed side alone gives a dE/d ln V of 0.81 eV and the stretched side −0.62, and neither counts as a result.", "A slope of under 1 eV in the volume is within the method's error, so even its sign is unsure.", "The remaining notes are on the crystal's structure and ground state.", "At its size, the gap in r²SCAN+rVV10 is typically 20 to 40% too narrow, by our tests, and can be under half the real one."]}, "run_times": {"this_property": ["r²SCAN+rVV10 relaxation in a fixed cell, 6 runs (10 atoms, 147 k-points): from 7 s (1 step) to 24 s (4 steps) on 16 vCPUs (Intel Xeon), summing to 76 s.", "r²SCAN+rVV10 single point with band energies, 3 runs (10 atoms, 75 k-points): from 8 s to 11 s (both of those: bands at 44 k-points) on 16 vCPUs (Intel Xeon), summing to 29 s.", "Together these used 28 vCPU-minutes."]}}